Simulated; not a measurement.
{"material": "amorphous La₀.₆Ta₀.₄O₁.₉ on monolayer MoS₂", "family": "amorphous insulators on monolayer channels", "design": {"channel": "MoS2", "host": "La", "guest": "Ta", "share": 0.4, "nitrogen": 0}, "what": "one periodic stack of amorphous La₀.₆Ta₀.₄O₁.₉ and monolayer MoS₂, with two interfaces", "formula": "La22Mo12Ta14H8O72S24", "method": "A stack is periodic, with one perfect trigonal prismatic sheet of 12 formula units between the two faces of a film of the insulator. The film was melted and quenched alone by the learned potential PET-MAD, with every mass set to 25 u, and four hydrogens on each face, which extra anions balance (two H₂O in an oxide). Restraints kept it within 21 Å, the anions apart, and each hydrogen on an anion near its face. That potential, with D3's dispersion, laid the sheet on the film and set the stack's height. Then r²SCAN+rVV10 relaxed its atoms for up to about eight steps at Γ, and r²SCAN at one other k-point lined up the sheet and the film's middle by the potentials at their atoms. The insulator's edges are medians over 6 cells of the glass alone, which PET-MAD quenched and r²SCAN relaxed. They are from PBE0 with 1/ε∞ of exact exchange, in one snapshot of PET-MAD's zero-point and 300 K vibrations. The sheet is cut from the 2H crystal, as r²SCAN+rVV10 relaxes that. Its edges are the free sheet's in HSE06, each moved as spin–orbit coupling moves r²SCAN's. The code is our DFT code, but for the crystal, the spin–orbit shifts and the glass's ε∞, which are VASP's.", "check_against_measurements": {"summary": "This method failed its check, against 20 barriers for holes by photoemission on MoS₂ and WS₂ of one or more layers. A change of insulator was 1.31 eV off (root mean square), where 0.5 was allowed and predicting no change gives 1.28. The values were 1.0 eV off, and the worst, one each of TiO₂ and ZnO, 2.5 eV. Three changes of channel on silica were 0.95 eV off, against 0.57. Six conduction edges by internal photoemission were from 0.4 eV too low to 1.4 eV too high. These figures are from before hydrogen was tethered to the anions in the melt. The channel's gap, which the barrier for electrons subtracts, is unchecked, as are the density, the permittivity and the bonds.", "properties": {}}, "caveats": ["The barriers rest on the dipoles of the film's faces, which the potential and the assumed amount of hydrogen set, and the standard errors leave that out. The potential feels no long-range field, and nothing keeps a film unpolarised. So a stack's barriers are for the film's middle, between faces whose own can differ by 2 eV. An insulator that is grown on a sheet may meet it quite differently, and its screening of the sheet's gap isn't included.", "A stack has a gap if r²SCAN gives it over 0.3 eV at its one k-point. The others are averaged in, and the mean is unsound if they are the majority.", "By our own rule, a cell is partly crystallised if its cations' strongest Bragg peak is over half a perfect crystal's. Glassy ones have 0.15 to 0.4 of it, and some lie between.", "The hybrid's gaps of these glasses can miss those of real films by about 2 eV either way. Silica's is 9.9 eV against a measured 8.9 (Afanas'ev and Stesmans, 2000).", "The quick quench leaves defects in some films, such as molecules of water, or silicon with under four anions."], "this_stack": {"electron_barrier_ev": 3.494, "hole_barrier_ev": 0.291, "r2scan_gap_at_one_k_point_ev": 1.427}, "mean_of_all_stacks": {"electron_barrier_ev": 3.2, "hole_barrier_ev": 0.585, "percent_with_a_gap": 100.0}, "partly_crystallised": false, "strongest_bragg_peak_of_the_cations": 0.254, "closest_pair_across_without_hydrogen": {"atoms": "S–O", "angstrom": 2.8}, "hydrogens_on_no_anion": 0, "oxygens_with_two_or_more_hydrogens": 1, "quench_ps": 14.7, "structure_from_learned_potential": {"lattice_angstrom": [[11.0, 0.0, 0.0], [-5.5, 9.526, 0.0], [0.0, 0.0, 24.253]], "sites_fractional": [["Mo", 0.1728, 0.6632, 0.069], ["S", 0.8353, 0.3268, 0.0077], ["S", 0.8385, 0.3318, 0.1349], ["Mo", 0.3374, 0.9961, 0.0694], ["S", 0.0045, 0.6624, 0.0047], ["S", 0.007, 0.6662, 0.1313], ["Mo", 0.1711, 0.1644, 0.0691], ["S", 0.8374, 0.8324, 0.0043], ["S", 0.8412, 0.8323, 0.1321], ["Mo", 0.3363, 0.4961, 0.0694], ["S", 0.0043, 0.1644, 0.0054], ["S", 0.0053, 0.1634, 0.1339], ["Mo", 0.5038, 0.8311, 0.0698], ["S", 0.1703, 0.4953, 0.0056], ["S", 0.1715, 0.4979, 0.1339], ["Mo", 0.5039, 0.3294, 0.0698], ["S", 0.1733, 0.9996, 0.0041], ["S", 0.1711, 0.9986, 0.1323], ["Mo", 0.6713, 0.6654, 0.0687], ["S", 0.3384, 0.3307, 0.0055], ["S", 0.3371, 0.3303, 0.1337], ["Mo", 0.838, 0.9982, 0.0696], ["S", 0.5033, 0.6642, 0.0052], ["S", 0.502, 0.6632, 0.1324], ["Mo", 0.6701, 0.1611, 0.072], ["S", 0.3384, 0.8303, 0.0051], ["S", 0.3362, 0.8298, 0.134], ["Mo", 0.838, 0.4968, 0.0696], ["S", 0.5069, 0.1629, 0.0067], ["S", 0.5023, 0.1626, 0.1346], ["Mo", 0.0061, 0.8327, 0.0677], ["S", 0.6715, 0.497, 0.0056], ["S", 0.6707, 0.4982, 0.1328], ["Mo", 0.0053, 0.3299, 0.0704], ["S", 0.6708, 0.9985, 0.0064], ["S", 0.6713, 0.9946, 0.1351], ["O", 0.3658, 0.0275, 0.5011], ["La", 0.8695, 0.7007, 0.4105], ["O", 0.8346, 0.7526, 0.8549], ["O", 0.3867, 0.4103, 0.3665], ["O", 0.3433, 0.5569, 0.5997], ["Ta", 0.0012, 0.3568, 0.6618], ["Ta", 0.7193, 0.3986, 0.7397], ["O", 0.8205, 0.7971, 0.4906], ["O", 0.6634, 0.4487, 0.2944], ["Ta", 0.4947, 0.955, 0.5117], ["La", 0.8095, 0.3131, 0.5123], ["O", 0.8448, 0.2497, 0.6111], ["O", 0.3422, 0.3136, 0.7669], ["O", 0.8799, 0.4764, 0.4248], ["Ta", 0.2868, 0.6926, 0.6078], ["O", 0.858, 0.7716, 0.319], ["O", 0.5901, 0.145, 0.5565], ["O", 0.2497, 0.1908, 0.8565], ["O", 0.9634, 0.0674, 0.5254], ["Ta", 0.6839, 0.7207, 0.6827], ["O", 0.9984, 0.9806, 0.416], ["O", 0.1097, 0.286, 0.6233], ["La", 0.4673, 0.6612, 0.4094], ["O", 0.6209, 0.0091, 0.7504], ["O", 0.5878, 0.3391, 0.8034], ["O", 0.1411, 0.4185, 0.72], ["O", 0.7406, 0.6839, 0.6142], ["O", 0.2222, 0.5743, 0.3852], ["La", 0.6131, 0.737, 0.8144], ["O", 0.4683, 0.5208, 0.855], ["La", 0.4681, 0.4823, 0.2782], ["O", 0.422, 0.7807, 0.8195], ["O", 0.7669, 0.9785, 0.8296], ["O", 0.8116, 0.2782, 0.8002], ["La", 0.6335, 0.5669, 0.5327], ["O", 0.6973, 0.5259, 0.698], ["O", 0.1878, 0.7396, 0.5565], ["La", 0.9216, 0.6233, 0.6293], ["O", 0.1099, 0.8079, 0.3435], ["O", 0.6271, 0.539, 0.4266], ["O", 0.558, 0.0748, 0.8653], ["O", 0.0907, 0.5369, 0.6272], ["La", 0.6174, 0.061, 0.6487], ["O", 0.5293, 0.3226, 0.5015], ["O", 0.5183, 0.2348, 0.392], ["O", 0.0962, 0.7982, 0.4517], ["O", 0.8836, 0.154, 0.7034], ["O", 0.2434, 0.1477, 0.5626], ["Ta", 0.155, 0.1521, 0.7846], ["La", 0.0933, 0.927, 0.5219], ["Ta", 0.4345, 0.197, 0.5679], ["O", 0.9691, 0.0449, 0.299], ["Ta", 0.4371, 0.341, 0.8443], ["O", 0.222, 0.0884, 0.3278], ["La", 0.9569, 0.0386, 0.628], ["O", 0.8474, 0.5424, 0.7977], ["O", 0.819, 0.5158, 0.5475], ["O", 0.4017, 0.0747, 0.6288], ["O", 0.6935, 0.1075, 0.2988], ["O", 0.2219, 0.4923, 0.8681], ["O", 0.022, 0.2048, 0.8004], ["O", 0.711, 0.8933, 0.6564], ["O", 0.0371, 0.8788, 0.6174], ["Ta", 0.0528, 0.9228, 0.3018], ["Ta", 0.4599, 0.3487, 0.4279], ["O", 0.265, 0.2122, 0.4431], ["O", 0.15, 0.127, 0.7046], ["O", 0.0535, 0.8505, 0.2346], ["O", 0.7094, 0.8651, 0.4001], ["O", 0.4034, 0.4887, 0.4812], ["O", 0.4817, 0.3658, 0.6045], ["Ta", 0.8549, 0.9931, 0.4547], ["O", 0.6742, 0.6948, 0.2369], ["O", 0.2062, 0.4112, 0.2803], ["O", 0.3925, 0.8882, 0.3343], ["O", 0.7985, 0.7847, 0.7449], ["La", 0.1258, 0.61, 0.4641], ["La", 0.1984, 0.3285, 0.5265], ["O", 0.1037, 0.7323, 0.8267], ["La", 0.1229, 0.2244, 0.3642], ["O", 0.0679, 0.9572, 0.7929], ["O", 0.6175, 0.2348, 0.7017], ["O", 0.5086, 0.627, 0.7156], ["La", 0.2216, 0.9464, 0.6914], ["O", 0.0479, 0.4059, 0.5112], ["O", 0.9175, 0.1702, 0.4204], ["La", 0.7117, 0.3081, 0.8856], ["La", 0.8489, 0.6139, 0.2442], ["O", 0.3957, 0.8131, 0.4595], ["O", 0.8978, 0.4346, 0.7057], ["O", 0.6794, 0.022, 0.4864], ["La", 0.3323, 0.3944, 0.6766], ["Ta", 0.8222, 0.1214, 0.7789], ["La", 0.2001, 0.6459, 0.3049], ["La", 0.0682, 0.5121, 0.7989], ["La", 0.7618, 0.3422, 0.3466], ["O", 0.0185, 0.7357, 0.72], ["Ta", 0.4766, 0.965, 0.8045], ["La", 0.722, 0.8923, 0.3045], ["O", 0.9537, 0.5128, 0.2937], ["O", 0.5192, 0.3225, 0.9074], ["O", 0.9614, 0.4446, 0.8884], ["La", 0.2998, 0.9885, 0.3961], ["Ta", 0.9638, 0.7473, 0.7937], ["O", 0.32, 0.7916, 0.6722], ["O", 0.346, 0.001, 0.7738], ["O", 0.474, 0.8528, 0.5763], ["O", 0.4906, 0.6804, 0.3151], ["H", 0.4828, 0.9568, 0.3192], ["H", 0.1487, 0.3655, 0.2485], ["H", 0.6489, 0.7081, 0.2003], ["H", 0.6789, 0.1224, 0.2607], ["H", 0.1786, 0.447, 0.9024], ["H", 0.0077, 0.5219, 0.9139], ["H", 0.32, 0.5116, 0.8673], ["H", 0.8774, 0.841, 0.8743]]}, "structure_after_r2scan": {"lattice_angstrom": [[11.0, 0.0, 0.0], [-5.5, 9.526, 0.0], [0.0, 0.0, 24.253]], "sites_fractional": [["Mo", 0.1798, 0.6783, 0.0627], ["S", 0.8439, 0.3423, 0.0011], ["S", 0.8465, 0.346, 0.1289], ["Mo", 0.3449, 0.0116, 0.0636], ["S", 0.0123, 0.6787, 0.9986], ["S", 0.0144, 0.6799, 0.1269], ["Mo", 0.1795, 0.1788, 0.0633], ["S", 0.8466, 0.8473, 0.9985], ["S", 0.8477, 0.8468, 0.1275], ["Mo", 0.3454, 0.5113, 0.0629], ["S", 0.0129, 0.1792, 0.9989], ["S", 0.0132, 0.1787, 0.1282], ["Mo", 0.5121, 0.8461, 0.0628], ["S", 0.1786, 0.5107, 0.9986], ["S", 0.1801, 0.5125, 0.1278], ["Mo", 0.5125, 0.3449, 0.0638], ["S", 0.1798, 0.0129, 0.9983], ["S", 0.1788, 0.0125, 0.1276], ["Mo", 0.6804, 0.6806, 0.063], ["S", 0.3467, 0.3448, 0.9989], ["S", 0.3458, 0.3458, 0.1281], ["Mo", 0.8461, 0.0128, 0.0636], ["S", 0.5128, 0.6793, 0.9982], ["S", 0.5107, 0.6791, 0.126], ["Mo", 0.6776, 0.1771, 0.0654], ["S", 0.3456, 0.846, 0.9982], ["S", 0.3453, 0.8447, 0.1276], ["Mo", 0.8463, 0.5123, 0.0636], ["S", 0.5126, 0.1776, 0.0003], ["S", 0.5102, 0.1776, 0.129], ["Mo", 0.0133, 0.8467, 0.063], ["S", 0.6797, 0.5127, 0.9995], ["S", 0.6794, 0.5131, 0.1275], ["Mo", 0.0132, 0.3453, 0.0639], ["S", 0.6794, 0.0136, 0.9992], ["S", 0.6783, 0.0097, 0.1286], ["O", 0.3658, 0.014, 0.5018], ["La", 0.8718, 0.6978, 0.4083], ["O", 0.8156, 0.7447, 0.8578], ["O", 0.3865, 0.4048, 0.3693], ["O", 0.3366, 0.5498, 0.603], ["Ta", 0.9974, 0.3458, 0.6608], ["Ta", 0.7148, 0.3915, 0.7398], ["O", 0.8283, 0.7862, 0.4913], ["O", 0.6623, 0.4447, 0.2926], ["Ta", 0.4921, 0.9406, 0.5149], ["La", 0.8065, 0.296, 0.5143], ["O", 0.8399, 0.2287, 0.6122], ["O", 0.3375, 0.3214, 0.7712], ["O", 0.8781, 0.4653, 0.4262], ["Ta", 0.2812, 0.6857, 0.6109], ["O", 0.8554, 0.7707, 0.3163], ["O", 0.5867, 0.1319, 0.5596], ["O", 0.2546, 0.1891, 0.86], ["O", 0.9592, 0.0529, 0.5281], ["Ta", 0.6825, 0.7123, 0.6842], ["O", 0.0007, 0.9749, 0.4155], ["O", 0.1087, 0.276, 0.6251], ["La", 0.4668, 0.6496, 0.4141], ["O", 0.6199, 0.0076, 0.756], ["O", 0.5805, 0.3375, 0.803], ["O", 0.1355, 0.4145, 0.7196], ["O", 0.7406, 0.68, 0.6149], ["O", 0.2159, 0.5519, 0.3907], ["La", 0.6031, 0.7415, 0.8133], ["O", 0.4671, 0.5261, 0.8564], ["La", 0.465, 0.4765, 0.2822], ["O", 0.4276, 0.8008, 0.8312], ["O", 0.7715, 0.977, 0.8319], ["O", 0.8172, 0.2839, 0.7987], ["La", 0.6417, 0.555, 0.5336], ["O", 0.689, 0.5167, 0.6979], ["O", 0.1774, 0.7343, 0.5614], ["La", 0.9225, 0.6171, 0.6334], ["O", 0.1039, 0.8086, 0.3398], ["O", 0.6303, 0.5299, 0.4266], ["O", 0.5784, 0.1027, 0.8694], ["O", 0.0822, 0.5224, 0.6255], ["La", 0.6146, 0.0516, 0.6518], ["O", 0.5319, 0.3086, 0.5026], ["O", 0.5164, 0.2267, 0.3925], ["O", 0.0966, 0.7889, 0.4511], ["O", 0.8828, 0.1475, 0.7064], ["O", 0.2379, 0.1292, 0.5606], ["Ta", 0.1568, 0.1507, 0.7882], ["La", 0.0872, 0.9024, 0.5271], ["Ta", 0.4298, 0.182, 0.5688], ["O", 0.9636, 0.0459, 0.3006], ["Ta", 0.4375, 0.3459, 0.8463], ["O", 0.2198, 0.0906, 0.3253], ["La", 0.9524, 0.0284, 0.6301], ["O", 0.8376, 0.5344, 0.8006], ["O", 0.824, 0.5044, 0.552], ["O", 0.3948, 0.0629, 0.6312], ["O", 0.6792, 0.0955, 0.3047], ["O", 0.2168, 0.4935, 0.8544], ["O", 0.0236, 0.2021, 0.8035], ["O", 0.7085, 0.8869, 0.6602], ["O", 0.0357, 0.8706, 0.6263], ["Ta", 0.0505, 0.9275, 0.299], ["Ta", 0.4615, 0.3415, 0.4308], ["O", 0.265, 0.2018, 0.443], ["O", 0.156, 0.126, 0.7083], ["O", 0.0482, 0.8621, 0.2295], ["O", 0.7102, 0.8523, 0.4029], ["O", 0.4086, 0.4736, 0.4841], ["O", 0.4689, 0.3513, 0.6038], ["Ta", 0.8572, 0.9836, 0.4568], ["O", 0.6668, 0.6877, 0.2346], ["O", 0.2045, 0.4075, 0.2807], ["O", 0.3867, 0.8769, 0.3437], ["O", 0.8003, 0.775, 0.7455], ["La", 0.1194, 0.5968, 0.4688], ["La", 0.1994, 0.3152, 0.5289], ["O", 0.0834, 0.7282, 0.8409], ["La", 0.1224, 0.2235, 0.3678], ["O", 0.0625, 0.9519, 0.7951], ["O", 0.6091, 0.2245, 0.705], ["O", 0.5065, 0.6253, 0.7175], ["La", 0.2194, 0.9408, 0.6971], ["O", 0.0452, 0.3892, 0.513], ["O", 0.9157, 0.161, 0.424], ["La", 0.7338, 0.346, 0.8801], ["La", 0.8507, 0.6138, 0.2456], ["O", 0.3899, 0.7834, 0.4695], ["O", 0.8915, 0.428, 0.7038], ["O", 0.6762, 0.0042, 0.4892], ["La", 0.3312, 0.389, 0.6785], ["Ta", 0.8253, 0.1222, 0.7816], ["La", 0.2007, 0.638, 0.3125], ["La", 0.0682, 0.5283, 0.7881], ["La", 0.7558, 0.3363, 0.3488], ["O", 0.0294, 0.7187, 0.7313], ["Ta", 0.485, 0.9833, 0.8118], ["La", 0.7161, 0.886, 0.3082], ["O", 0.9528, 0.5114, 0.294], ["O", 0.5321, 0.3413, 0.9089], ["O", 0.981, 0.4729, 0.8907], ["La", 0.287, 0.9872, 0.3982], ["Ta", 0.9561, 0.7462, 0.7999], ["O", 0.3026, 0.7712, 0.6779], ["O", 0.3483, 0.0102, 0.7806], ["O", 0.4676, 0.8462, 0.5827], ["O", 0.4844, 0.6747, 0.3178], ["H", 0.4811, 0.9444, 0.3319], ["H", 0.1369, 0.3548, 0.2523], ["H", 0.6332, 0.7032, 0.2001], ["H", 0.6406, 0.1036, 0.27], ["H", 0.1651, 0.47, 0.8888], ["H", 0.0261, 0.5739, 0.8961], ["H", 0.3151, 0.516, 0.8604], ["H", 0.8547, 0.8375, 0.8738]]}, "definitions": "The barrier for holes is the channel's valence edge less the insulator's, and that for electrons is the insulator's conduction edge less the channel's. By our own rule, the glass's valence edge passes over one filled level for every 20 anions, which in oxides usually puts it 0.2 to 0.7 eV under the highest, and with nitrogen can put it further. Its conduction edge passes over up to as many empty levels that are spread over fewer than ten atoms.", "run_times": ["r²SCAN and HSE06 on the channel in our DFT code, 2 runs (3 to 12 atoms): 8 to 30 s each on 16 vCPUs (AMD EPYC, Intel Xeon).", "melt, quench and vibrations of the glass with PET-MAD, 6 runs (93 atoms): 707 to 1,874 s each on 4 vCPUs (AMD EPYC, Intel Xeon).", "r²SCAN relaxation of the glass in our DFT code, 6 runs (93 atoms): 169 to 746 s each on 16 vCPUs (AMD EPYC, Intel Xeon).", "levels of the glass in our DFT code, once with HSE06 and twice with dielectric-dependent PBE0, 6 runs (93 atoms): 213 to 417 s each on 16 vCPUs (AMD EPYC, Intel Xeon).", "melt and quench of the film with PET-MAD, 16 runs (116 atoms): 1,809 to 2,712 s each on 4 vCPUs (AMD EPYC).", "relaxation of the sheet on the film with PET-MAD and D3, 16 runs (152 atoms): 348 to 884 s each on 4 vCPUs (AMD EPYC).", "r²SCAN+rVV10 relaxation of the stack in our DFT code, 16 runs (152 atoms): 69 to 183 s each on 16 vCPUs (AMD EPYC, Intel Xeon)."]}